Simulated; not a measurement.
{"formula": "ZnTi(BO3)2", "space_group": "P2_1/c", "property": "point defect", "of": {"defect": "Zn vacancy"}, "method": {"name": "HSE06 supercell at one k-point, with the atoms held where r²SCAN left them after a search in PBEsol, and corrected for its size", "program": "VASP 6.6.1, with our DFT code for the band gap and the permittivities, and pydefect 0.10.1 for the correction", "known_error": "This sort of defect wasn't checked systematically, but donors' levels deeper than 0.1 eV were 0.3 eV from measured ones on average, and anion vacancies' 0.5 eV; it binds localised holes less deeply than our study in r²SCAN, by up to 2 eV in the widest gaps."}, "notes": ["Charges from +2 to −2 were calculated, in a supercell of 120 atoms whose images lie 10.5 Å apart. There, at one mean-value k-point, away from Γ, VASP relaxed 40 defect structures with PBEsol, and then, with r²SCAN, the best at each charge that the defect held. A relaxation stops, often at its first step in the second functional, once it is predicted to gain under 4 meV more in the first or 8 meV in the second, and that gain is counted. One that runs out of steps may have up to 50 meV left. The size correction (after Kumagai and Oba) uses a static permittivity of 17 to 26 by axis.", "At a charge of 0 or above, the vacancy's holes can bond the anions around it in many ways. So further starting structures brought those anions together, or moved one towards the empty site. The most promising new structures, if any, were also relaxed in r²SCAN, and count where it finds them clearly lower. A still lower one isn't ruled out.", "Only the nearest neighbours are listed, so longer bonds may be left out.", "The remaining notes are on the crystal's structure and ground state.", "In a wide-gap oxide of Ti, V, Nb, Ta, Mo or W, the gap in r²SCAN is typically 0 to 15% below the measured edge of absorption, by our tests."], "caution": "Some of these results are doubtful; see the notes after them.", "values": {"host_band_gap_eV": 4.38, "stable_charges": null, "transition_levels": [{"charges": "+2/+1", "above_valence_band_eV": 0.77, "below_conduction_band_eV": 3.61}, {"charges": "+1/-2", "above_valence_band_eV": null, "below_conduction_band_eV": null}]}, "structure": {"cell": {"a": 4.433, "b": 5.65, "c": 8.614, "beta": 119.54}, "sites": [["Zn", "2a", 0, 0, 0], ["Ti", "2d", 0.5, 0, 0.5], ["B", "4e", 0.2483, 0.1294, 0.7472], ["O", "4e", 0.0642, 0.6735, 0.904], ["O", "4e", 0.2742, 0.1959, 0.9081], ["O", "4e", 0.4766, 0.5385, 0.7628]], "relaxed_in": "r²SCAN", "starting_structure": "a calculated one from the Open Quantum Materials Database"}, "ground_state": {"method": "r²SCAN", "program": "our DFT code", "energy_above_hull_meV_per_atom": 72, "magnetic_order": "none"}, "notes_on_the_results": {"notes": ["VASP then ran HSE06 on five of the defect's structures and on the perfect cell, with the atoms held. Those are the states that were stable in r²SCAN or might become so, and the hybrid hasn't tested any other charge. The valence-band top is the perfect cell's highest level, moved by r²SCAN's step from its k-point to the true top, and the gap of 4.4 eV is HSE06's by our DFT code.", "The study in r²SCAN has these doubts. The closed shell at a charge of 0 came out unstable beside a stable open one, from whose structure it wasn't started. So a lower form or spin of it may have been missed, and its energy and levels aren't settled. With the Fermi level at the valence-band top, Ti on Zn's site and a distant vacancy of Ti together cost 3.2 eV less, so there this vacancy may turn into such a pair. By this method a hole also traps itself in the perfect crystal, by 0.75 eV, so no more than the rest of its depth binds it to the defect. The hybrid ran only on its structures, so a level beside a charge of 0 isn't settled here either.", "As the Fermi level rises through the gap, the defect's charge seems to go from +2 to +1, then −2. (+2/+1) lies 0.77 eV above the valence-band top and 3.61 eV below the conduction-band bottom. (+1/−2) isn't settled, and came out 1.14 eV above the valence-band top and 3.24 eV below the conduction-band bottom. It takes more than one electron at once (negative U), and there the charge 0 lies 0.55 eV higher and −1 lies 0.21 eV higher.", "Counting from the valence-band top, the study from r²SCAN's energies, in the same gap, has (+2/+1) at 0.68 eV; (+1/−1) at 1.01 eV; (−1/−2) at 1.15 eV. That study's energy at a charge of −1 isn't plain r²SCAN's, whose self-interaction tends to spread a carrier. The trapped hole's energy is taken from its orbital, as calculated in the same structure without that carrier. Not all of that study's levels are settled.", "At a charge of −2, its 6 nearest O (at first 2.07 to 2.22 Å away) move about 0.15 Å outwards. At a charge of +1, with one unpaired electron and 91% of the atoms' spin on two O, one B atom nearby moves 1.5 Å away from the site, and then has 3 O at 1.34 to 1.46 Å, while one other B atom moves 0.8 Å, and two O have formed a bond of 1.33 Å. At a charge of +2, one B atom nearby moves 1.5 Å away from the site, and then has 3 O at 1.34 to 1.46 Å, and 3 atoms have between them formed 2 O–O bonds of 1.39 to 1.51 Å.", "At a charge of +1, HSE06 leaves a force of 1.4 eV/Å, net of any in the perfect cell, on an atom, so that state might gain up to some tenths of an eV by relaxing. With self-interaction taken out, the study in r²SCAN traps a hole 1.15 eV from the valence-band top, at a charge of −1. Methods can differ by half an eV or more on such a carrier, even on one structure.", "In the study in r²SCAN, the last hole at a charge of +2 is bound hardly more deeply, if at all, than one that traps itself in the perfect crystal, which gains 0.75 eV with its self-interaction avoided. So it may belong or pass to the host, and that charge may not be stable. In such a compound of Ti, HSE06's gap may be too wide as well as too narrow, and the levels' depths err with it."]}, "run_times": {"this_property": ["Our DFT code, r²SCAN single point (20 atoms, 48 k-points): 5 s on 4 vCPUs (AMD EPYC).", "Our DFT code, HSE06 single point with band energies (20 atoms, 36 k-points, bands at 5 k-points): 2.6 min on 16 vCPUs (Intel Xeon).", "Our DFT code, r²SCAN single point with band energies (20 atoms, 96 k-points, bands at 4 k-points): 15 s on 4 vCPUs (Intel Xeon).", "Our DFT code, r²SCAN DFPT Γ-point phonons, permittivity and Born charges with their ground state (20 atoms, 48 k-points, further k-points of its own for the field's response): 46 s on 16 vCPUs (Intel Xeon).", "pydefect, finite-size charge corrections, 46 runs: 2 to 11 s each on 4 vCPUs (AMD EPYC), summing to 2.2 min.", "Its runs, timed or not, include those on the perfect crystal, and the semilocal search for the defect's structures."]}}